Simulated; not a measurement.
{"formula": "MgScGaS4", "space_group": "Pnma", "property": "infrared spectrum", "method": {"name": "r²SCAN, from the harmonic vibrations at Γ and the Born charges", "program": "dft", "known_error": "In our tests of r²SCAN on 200 measured infrared and Raman lines of 41 crystals, half of the frequencies were within 1.6% and nine in ten within 7%, soft ones worst, but no intensity was compared with a measurement."}, "notes": ["By symmetry, the optical modes are 11Ag + 7B1g + 11B2g + 7B3g, seen in Raman spectra alone; 13B1u + 9B2u + 13B3u, seen in infrared spectra alone; and 10Au, seen in neither.", "Only a few kinds of bond are examined in naming a mode's motion, so it may also stretch others.", "The lines are at their harmonic, transverse frequencies. Stability away from Γ wasn't calculated. Intensities are areas, averaged over directions and for a mole of the formula as it's written. A relative one has the largest as 100, and is null where symmetry forbids the line. Brackets give the direction of the field that is absorbed. Only the main shares of the kinetic energy are given.", "The remaining notes are on the crystal's structure and ground state.", "The gap in r²SCAN is typically 20 to 30% too narrow, by our tests."], "values": {"infrared_active_lines": 35, "strongest_line_cm-1": 245, "its_intensity_km_per_mol": 721, "total_intensity_km_per_mol": 3708, "highest_polar_longitudinal_frequency_cm-1": 433, "lines": [{"frequency_cm-1": 56, "symmetry": "Au", "relative_intensity": null, "raman_active": false, "kinetic_energy": "S 45%, Ga 30%, Sc 24%", "motion": "shifts GaS₄ groups"}, {"frequency_cm-1": 65, "symmetry": "B3u (∥ a)", "relative_intensity": 0, "raman_active": false, "kinetic_energy": "S 42%, Ga 33%, Sc 24%", "motion": "shifts GaS₄ groups"}, {"frequency_cm-1": 86, "symmetry": "B3g", "relative_intensity": null, "raman_active": true, "kinetic_energy": "S 37%, Ga 36%, Mg 27%"}, {"frequency_cm-1": 91, "symmetry": "Au", "relative_intensity": null, "raman_active": false, "kinetic_energy": "Sc 46%, S 37%"}, {"frequency_cm-1": 92, "symmetry": "Ag", "relative_intensity": null, "raman_active": true, "kinetic_energy": "Ga 47%, S 43%", "motion": "shifts GaS₄ groups"}, {"frequency_cm-1": 95, "symmetry": "B2u (∥ b)", "relative_intensity": 0, "raman_active": false, "kinetic_energy": "Sc 42%, S 41%"}, {"frequency_cm-1": 98, "symmetry": "B2g", "relative_intensity": null, "raman_active": true, "kinetic_energy": "Ga 70%, S 28%", "motion": "shifts GaS₄ groups"}, {"frequency_cm-1": 99, "symmetry": "B1u (∥ c)", "relative_intensity": 0, "raman_active": false, "kinetic_energy": "Ga 69%, S 28%", "motion": "shifts GaS₄ groups"}, {"frequency_cm-1": 100, "symmetry": "B1g", "relative_intensity": null, "raman_active": true, "kinetic_energy": "Ga 65%, S 31%", "motion": "shifts GaS₄ groups"}, {"frequency_cm-1": 107, "symmetry": "Ag", "relative_intensity": null, "raman_active": true, "kinetic_energy": "Ga 48%, S 36%, Mg 17%", "motion": "shifts GaS₄ groups"}, {"frequency_cm-1": 112, "symmetry": "Au", "relative_intensity": null, "raman_active": false, "kinetic_energy": "Sc 46%, S 33%"}, {"frequency_cm-1": 123, "symmetry": "B2u (∥ b)", "relative_intensity": 0, "raman_active": false, "kinetic_energy": "Sc 65%, S 29%"}, {"frequency_cm-1": 124, "symmetry": "B3u (∥ a)", "relative_intensity": 0, "raman_active": false, "kinetic_energy": "Ga 47%, Sc 27%, S 22%"}, {"frequency_cm-1": 128, "symmetry": "B1u (∥ c)", "relative_intensity": 0, "raman_active": false, "kinetic_energy": "S 46%, Sc 42%"}, {"frequency_cm-1": 128, "symmetry": "B2u (∥ b)", "relative_intensity": 2, "raman_active": false, "kinetic_energy": "Mg 45%, S 28%, Sc 18%"}, {"frequency_cm-1": 131, "symmetry": "B2g", "relative_intensity": null, "raman_active": true, "kinetic_energy": "Ga 49%, S 43%", "motion": "shifts GaS₄ groups"}, {"frequency_cm-1": 136, "symmetry": "Au", "relative_intensity": null, "raman_active": false, "kinetic_energy": "Sc 53%, S 20%, Mg 19%"}, {"frequency_cm-1": 136, "symmetry": "B3g", "relative_intensity": null, "raman_active": true, "kinetic_energy": "S 40%, Ga 33%, Mg 27%"}, {"frequency_cm-1": 145, "symmetry": "B3u (∥ a)", "relative_intensity": 2, "raman_active": false, "kinetic_energy": "Mg 42%, Sc 24%, S 20%"}, {"frequency_cm-1": 147, "symmetry": "B1u (∥ c)", "relative_intensity": 0, "raman_active": false, "kinetic_energy": "S 39%, Mg 31%, Sc 30%"}, {"frequency_cm-1": 155, "symmetry": "B1u (∥ c)", "relative_intensity": 0, "raman_active": false, "kinetic_energy": "Mg 53%, S 23%"}, {"frequency_cm-1": 162, "symmetry": "B2u (∥ b)", "relative_intensity": 0, "raman_active": false, "kinetic_energy": "S 48%, Sc 35%, Ga 17%"}, {"frequency_cm-1": 163, "symmetry": "Ag", "relative_intensity": null, "raman_active": true, "kinetic_energy": "Mg 56%, S 23%, Ga 21%"}, {"frequency_cm-1": 168, "symmetry": "Au", "relative_intensity": null, "raman_active": false, "kinetic_energy": "S 90%", "motion": "turns GaS₄ groups"}, {"frequency_cm-1": 170, "symmetry": "B1g", "relative_intensity": null, "raman_active": true, "kinetic_energy": "S 96%", "motion": "turns GaS₄ groups"}, {"frequency_cm-1": 188, "symmetry": "B3g", "relative_intensity": null, "raman_active": true, "kinetic_energy": "S 67%, Mg 32%", "motion": "turns GaS₄ groups"}, {"frequency_cm-1": 188, "symmetry": "Ag", "relative_intensity": null, "raman_active": true, "kinetic_energy": "S 59%, Mg 26%"}, {"frequency_cm-1": 189, "symmetry": "B2g", "relative_intensity": null, "raman_active": true, "kinetic_energy": "S 52%, Mg 43%"}, {"frequency_cm-1": 199, "symmetry": "B2g", "relative_intensity": null, "raman_active": true, "kinetic_energy": "S 84%", "motion": "bends GaS₄ groups"}, {"frequency_cm-1": 203, "symmetry": "B1g", "relative_intensity": null, "raman_active": true, "kinetic_energy": "Mg 82%, S 18%", "motion": "stretches Mg–S"}, {"frequency_cm-1": 203, "symmetry": "B3u (∥ a)", "relative_intensity": 0, "raman_active": false, "kinetic_energy": "S 74%, Sc 16%"}, {"frequency_cm-1": 206, "symmetry": "B1u (∥ c)", "relative_intensity": 3, "raman_active": false, "kinetic_energy": "S 61%, Sc 19%", "motion": "bends GaS₄ groups"}, {"frequency_cm-1": 212, "symmetry": "B2u (∥ b)", "relative_intensity": 29, "raman_active": false, "kinetic_energy": "S 41%, Mg 34%, Sc 25%", "motion": "stretches Mg–S"}, {"frequency_cm-1": 213, "symmetry": "B3u (∥ a)", "relative_intensity": 37, "raman_active": false, "kinetic_energy": "S 71%, Mg 17%", "motion": "bends GaS₄ groups"}, {"frequency_cm-1": 214, "symmetry": "B1g", "relative_intensity": null, "raman_active": true, "kinetic_energy": "S 99%", "motion": "turns GaS₄ groups"}, {"frequency_cm-1": 215, "symmetry": "Ag", "relative_intensity": null, "raman_active": true, "kinetic_energy": "S 70%, Mg 29%"}, {"frequency_cm-1": 218, "symmetry": "B3g", "relative_intensity": null, "raman_active": true, "kinetic_energy": "S 99%", "motion": "stretches Sc–S"}, {"frequency_cm-1": 225, "symmetry": "Au", "relative_intensity": null, "raman_active": false, "kinetic_energy": "Mg 49%, S 37%", "motion": "stretches Mg–S"}, {"frequency_cm-1": 229, "symmetry": "B2g", "relative_intensity": null, "raman_active": true, "kinetic_energy": "S 61%, Mg 37%"}, {"frequency_cm-1": 243, "symmetry": "Ag", "relative_intensity": null, "raman_active": true, "kinetic_energy": "S 66%, Mg 26%", "motion": "stretches Mg–S"}, {"frequency_cm-1": 243, "symmetry": "B1g", "relative_intensity": null, "raman_active": true, "kinetic_energy": "S 96%", "motion": "bends GaS₄ groups"}, {"frequency_cm-1": 244, "symmetry": "B1u (∥ c)", "relative_intensity": 24, "raman_active": false, "kinetic_energy": "S 50%, Mg 35%", "motion": "stretches Mg–S"}, {"frequency_cm-1": 245, "symmetry": "B2u (∥ b)", "relative_intensity": 100, "raman_active": false, "kinetic_energy": "S 55%, Sc 43%", "motion": "stretches Sc–S"}, {"frequency_cm-1": 249, "symmetry": "Au", "relative_intensity": null, "raman_active": false, "kinetic_energy": "S 55%, Sc 35%", "motion": "stretches Sc–S"}, {"frequency_cm-1": 250, "symmetry": "B3u (∥ a)", "relative_intensity": 39, "raman_active": false, "kinetic_energy": "Mg 44%, S 40%", "motion": "stretches Mg–S"}, {"frequency_cm-1": 255, "symmetry": "B2g", "relative_intensity": null, "raman_active": true, "kinetic_energy": "S 58%, Mg 36%", "motion": "stretches Mg–S"}, {"frequency_cm-1": 256, "symmetry": "B1u (∥ c)", "relative_intensity": 3, "raman_active": false, "kinetic_energy": "S 52%, Mg 25%", "motion": "stretches Mg–S and Sc–S"}, {"frequency_cm-1": 256, "symmetry": "B3g", "relative_intensity": null, "raman_active": true, "kinetic_energy": "S 89%", "motion": "stretches Mg–S"}, {"frequency_cm-1": 259, "symmetry": "Au", "relative_intensity": null, "raman_active": false, "kinetic_energy": "S 52%, Sc 35%", "motion": "stretches Sc–S"}, {"frequency_cm-1": 261, "symmetry": "B3u (∥ a)", "relative_intensity": 21, "raman_active": false, "kinetic_energy": "S 49%, Mg 31%", "motion": "stretches Mg–S"}, {"frequency_cm-1": 263, "symmetry": "B1u (∥ c)", "relative_intensity": 74, "raman_active": false, "kinetic_energy": "S 50%, Sc 46%", "motion": "stretches Sc–S"}, {"frequency_cm-1": 265, "symmetry": "B2u (∥ b)", "relative_intensity": 0, "raman_active": false, "kinetic_energy": "S 76%, Sc 18%", "motion": "bends GaS₄ groups"}, {"frequency_cm-1": 267, "symmetry": "Ag", "relative_intensity": null, "raman_active": true, "kinetic_energy": "S 73%, Mg 26%", "motion": "stretches Mg–S"}, {"frequency_cm-1": 268, "symmetry": "Au", "relative_intensity": null, "raman_active": false, "kinetic_energy": "S 69%, Sc 30%", "motion": "stretches Sc–S"}, {"frequency_cm-1": 269, "symmetry": "B2u (∥ b)", "relative_intensity": 20, "raman_active": false, "kinetic_energy": "S 66%, Sc 32%", "motion": "stretches Sc–S"}, {"frequency_cm-1": 271, "symmetry": "B2g", "relative_intensity": null, "raman_active": true, "kinetic_energy": "S 76%", "motion": "bends GaS₄ groups"}, {"frequency_cm-1": 276, "symmetry": "B3u (∥ a)", "relative_intensity": 1, "raman_active": false, "kinetic_energy": "S 70%, Sc 25%", "motion": "stretches Sc–S"}, {"frequency_cm-1": 278, "symmetry": "B1u (∥ c)", "relative_intensity": 7, "raman_active": false, "kinetic_energy": "S 55%, Sc 19%, Mg 19%"}, {"frequency_cm-1": 280, "symmetry": "Ag", "relative_intensity": null, "raman_active": true, "kinetic_energy": "S 68%, Ga 24%"}, {"frequency_cm-1": 285, "symmetry": "B3g", "relative_intensity": null, "raman_active": true, "kinetic_energy": "S 93%", "motion": "bends GaS₄ groups"}, {"frequency_cm-1": 286, "symmetry": "B3u (∥ a)", "relative_intensity": 11, "raman_active": false, "kinetic_energy": "Sc 39%, S 34%, Ga 17%", "motion": "stretches Sc–S"}, {"frequency_cm-1": 289, "symmetry": "B1g", "relative_intensity": null, "raman_active": true, "kinetic_energy": "S 89%", "motion": "bends GaS₄ groups"}, {"frequency_cm-1": 301, "symmetry": "B3u (∥ a)", "relative_intensity": 7, "raman_active": false, "kinetic_energy": "Sc 46%, Mg 36%", "motion": "stretches Sc–S and Mg–S"}, {"frequency_cm-1": 307, "symmetry": "B1u (∥ c)", "relative_intensity": 45, "raman_active": false, "kinetic_energy": "Sc 54%, S 39%", "motion": "stretches Sc–S"}, {"frequency_cm-1": 313, "symmetry": "B2g", "relative_intensity": null, "raman_active": true, "kinetic_energy": "S 55%, Mg 35%", "motion": "stretches Mg–S"}, {"frequency_cm-1": 328, "symmetry": "Ag", "relative_intensity": null, "raman_active": true, "kinetic_energy": "S 82%, Ga 17%", "motion": "stretches Ga–S antisymmetrically"}, {"frequency_cm-1": 333, "symmetry": "B2g", "relative_intensity": null, "raman_active": true, "kinetic_energy": "S 75%, Ga 17%", "motion": "stretches Ga–S antisymmetrically"}, {"frequency_cm-1": 342, "symmetry": "B3g", "relative_intensity": null, "raman_active": true, "kinetic_energy": "S 75%, Ga 24%", "motion": "stretches Ga–S antisymmetrically"}, {"frequency_cm-1": 346, "symmetry": "B2u (∥ b)", "relative_intensity": 28, "raman_active": false, "kinetic_energy": "S 69%, Ga 24%", "motion": "stretches Ga–S antisymmetrically"}, {"frequency_cm-1": 353, "symmetry": "B1g", "relative_intensity": null, "raman_active": true, "kinetic_energy": "S 72%, Ga 27%", "motion": "stretches Ga–S antisymmetrically"}, {"frequency_cm-1": 353, "symmetry": "Ag", "relative_intensity": null, "raman_active": true, "kinetic_energy": "S 98%", "motion": "stretches Ga–S symmetrically"}, {"frequency_cm-1": 361, "symmetry": "B3u (∥ a)", "relative_intensity": 11, "raman_active": false, "kinetic_energy": "S 69%, Sc 22%", "motion": "stretches Ga–S"}, {"frequency_cm-1": 363, "symmetry": "B2g", "relative_intensity": null, "raman_active": true, "kinetic_energy": "S 88%", "motion": "stretches Ga–S symmetrically"}, {"frequency_cm-1": 364, "symmetry": "B1u (∥ c)", "relative_intensity": 7, "raman_active": false, "kinetic_energy": "S 73%, Sc 15%", "motion": "stretches Ga–S"}, {"frequency_cm-1": 365, "symmetry": "Au", "relative_intensity": null, "raman_active": false, "kinetic_energy": "S 62%, Ga 24%", "motion": "stretches Ga–S antisymmetrically"}, {"frequency_cm-1": 372, "symmetry": "B3u (∥ a)", "relative_intensity": 11, "raman_active": false, "kinetic_energy": "S 69%, Sc 19%", "motion": "stretches Ga–S"}, {"frequency_cm-1": 382, "symmetry": "B1u (∥ c)", "relative_intensity": 14, "raman_active": false, "kinetic_energy": "S 70%, Ga 16%", "motion": "stretches Ga–S antisymmetrically"}, {"frequency_cm-1": 388, "symmetry": "B3u (∥ a)", "relative_intensity": 4, "raman_active": false, "kinetic_energy": "S 77%, Ga 18%", "motion": "stretches Ga–S antisymmetrically"}, {"frequency_cm-1": 401, "symmetry": "Ag", "relative_intensity": null, "raman_active": true, "kinetic_energy": "S 83%, Ga 17%", "motion": "stretches Ga–S antisymmetrically"}, {"frequency_cm-1": 402, "symmetry": "B2g", "relative_intensity": null, "raman_active": true, "kinetic_energy": "S 81%, Ga 17%", "motion": "stretches Ga–S antisymmetrically"}, {"frequency_cm-1": 406, "symmetry": "B1u (∥ c)", "relative_intensity": 13, "raman_active": false, "kinetic_energy": "S 67%, Sc 19%", "motion": "stretches Ga–S antisymmetrically"}]}, "structure": {"cell": {"a": 12.864, "b": 7.454, "c": 6.085}, "sites": [["Mg", "4c", 0.234, 0.25, 0.4941], ["Sc", "4a", 0, 0, 0], ["Ga", "4c", 0.4098, 0.25, 0.9093], ["S", "4c", 0.0731, 0.25, 0.7494], ["S", "4c", 0.4095, 0.25, 0.2781], ["S", "8d", 0.1657, 0.5101, 0.2437]], "relaxed_in": "r²SCAN", "starting_structure": "a calculated one from the Open Quantum Materials Database"}, "ground_state": {"method": "r²SCAN", "program": "dft", "energy_above_hull_meV_per_atom": 0, "magnetic_order": "none"}, "notes_on_the_results": {"notes": ["The Born charges, as means over directions and each element's atoms, are 2.53 for Mg, 3.59 for Sc, 2.44 for Ga and −2.14 for S. A line's dipole needn't follow from the mean Born charges, since their principal values run from 2.52 to 4.67 for Sc, from 1.73 to 3.33 for Ga and from −3.12 to −1.44 for S."]}, "run_times": {"this_property": ["r²SCAN DFPT Γ-point phonons, permittivity and Born charges with their ground state (28 atoms, 36 k-points, further k-points of its own for the field's response): 6.1 min on 16 vCPUs (Intel Xeon)."]}}